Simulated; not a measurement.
{"formula": "RuC4O4F6", "space_group": "P-1", "property": "band gap and magnetic moments under pressure", "method": {"name": "r²SCAN+rVV10, from cells of slightly less and more volume with the shape and atoms relaxed, at 0 K", "program": "dft", "known_error": "In our tests of r²SCAN on nine mostly stiff crystals without moments, the gap's dE/d ln V was on average 1.0 eV from the measured one and its dE/dP 7 meV per GPa, though a soft crystal's error per GPa can be many times that, and those tests say nothing of a magnet's slopes."}, "notes": ["Its molecules, chains or layers are only weakly bound to one another, so the modulus, and any slope per GPa, is rough.", "The remaining notes are on the crystal's structure and ground state.", "Without a U, the gap in r²SCAN+rVV10 of a compound with moments on an open d shell can be several times too narrow.", "r²SCAN+rVV10 can choose the wrong magnetic order, or give one to a crystal that really has none."], "caution": "Some of these results are doubtful; see the notes after them.", "values": {"gap_slope_with_pressure_meV_per_GPa": -1.9, "gap_slope_with_log_volume_eV": 0.03, "least_direct_gap_slope_with_log_volume_eV": 0.01, "log_moment_slope_with_log_volume": 0.02, "hydrostatic_bulk_modulus_GPa": 13.5}, "structure": {"cell": {"a": 5.248, "b": 8.659, "c": 8.179, "alpha": 86.96, "beta": 80.61, "gamma": 85.16}, "sites": [["Ru", "2i", 0.1741, 0.4637, 0.0618], ["C", "2i", 0.0431, 0.2309, 0.8628], ["C", "2i", 0.0551, 0.0721, 0.7843], ["C", "2i", 0.299, 0.6242, 0.7425], ["C", "2i", 0.4776, 0.7018, 0.599], ["O", "2i", 0.0624, 0.6303, 0.7385], ["O", "2i", 0.1377, 0.674, 0.1704], ["O", "2i", 0.2119, 0.2527, 0.9498], ["O", "2i", 0.4101, 0.562, 0.8593], ["F", "2i", 0.1813, 0.9731, 0.2125], ["F", "2i", 0.1711, 0.0815, 0.626], ["F", "2i", 0.1913, 0.9631, 0.864], ["F", "2i", 0.348, 0.7602, 0.4811], ["F", "2i", 0.3319, 0.4007, 0.4682], ["F", "2i", 0.4118, 0.1855, 0.3403]], "relaxed_in": "r²SCAN+rVV10", "starting_structure": "a measured one from the Crystallography Open Database"}, "ground_state": {"method": "r²SCAN+rVV10", "program": "dft", "energy_above_hull_meV_per_atom": 134, "band_gap_eV": 0.81, "magnetic_order": "ferromagnetic", "kind_of_order_is_decided_in_this_method": false}, "notes_on_the_results": {"notes": ["With 2% less and more volume (steps of 0.02 in ln V), and the shape and atoms relaxed, in the same magnetic order, the pressure changes by +0.30 and −0.24 GPa, which is a bulk modulus of 13.5 GPa. Each 1% of volume changes a by 0.11%, b by 0.23% and c by 0.62%, and the angles too.", "The r²SCAN+rVV10 gap changes by 0 meV when squeezed and by +1 meV when stretched, so dE/d ln V is 0.03 eV and dE/dP is −1.9 meV per GPa.", "The gap stays direct, so the least direct gap has nearly the same slope.", "The integral of the spin density's size, which is 0.07 μB per atom, changes by −0.05% when squeezed and by +0.04% when stretched, so d ln m/d ln V is 0.02. The net moment doesn't change.", "A slope of under 1 eV in the volume is within the method's error, so even its sign is unsure.", "The remaining notes are on the crystal's structure and ground state.", "The crystal's relaxation moved far from the starting structure.", "Its volume ends 9% smaller and its cell's c ends 10% shorter than in the measured structure from which it began. The calculation leaves out thermal and zero-point expansion.", "The magnetic order is undecided, since the lowest states are too close to rank with confidence.", "The ground state leaves out spin–orbit coupling, which is strong on Ru, and can change or remove the moments, and with them the order and any gap."]}, "run_times": {"this_property": ["r²SCAN+rVV10 relaxation in a fixed cell, 11 runs (30 atoms, 112 k-points, spin-polarised): from 49 s (1 step) to 3.2 min (6 steps) on 16 vCPUs (AMD EPYC), summing to 19 min.", "r²SCAN+rVV10 single point with band energies, 3 runs (30 atoms, 112 k-points, bands at 68 k-points, spin-polarised): 37 to 47 s each on 16 vCPUs (AMD EPYC), summing to 2.1 min.", "Together these used 5.5 vCPU-hours."]}}